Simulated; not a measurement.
{"formula": "NiSe2", "space_group": "Pa-3", "property": "sound speeds, the Debye temperature, and rough estimates of the thermal conductivity", "method": {"name": "Christoffel's equation for sound, starting from the crystal as relaxed in RPBE", "program": "dft", "in_general": "The elastic constants, from strained cells in the ground state's own method, give the speeds and the Debye temperature. Cahill's model gives the conductivity of a glass, and Slack's formula a rough one for the crystal, with no scattering calculated and the anharmonicity guessed from Poisson's ratio. In our test on 51 measured crystals, with r²SCAN's elastic constants, Slack's was typically off by a factor of 2.6, either way. The ground state's own program gives the stresses. Our own scripts fit the elastic constants to them, and apply the published formulas.", "caveats": ["The ground state's runs didn't search the filling of the open d or f shell, so a state of lower energy, perhaps with a gap, may have been missed."]}, "structure": {"cell": {"a": 6.026}, "sites": [["Ni", "4a", 0, 0, 0], ["Se", "8c", 0.3811, 0.3811, 0.3811]], "relaxed_in": "RPBE", "starting_structure": "a measured one from the Crystallography Open Database"}, "values": {"longitudinal_sound_speed_of_a_polycrystal_in_km/s": null, "shear_sound_speed_of_a_polycrystal_in_km/s": null, "Debye_mean_of_the_sound_speeds_in_km/s": null, "highest_sound_speed_in_any_direction_in_km/s": null, "lowest_sound_speed_in_any_direction_in_km/s": null, "acoustic_impedance_of_a_polycrystal_in_MRayl": null, "Debye_temperature_from_the_elastic_constants_in_K": null, "least_lattice_thermal_conductivity_at_300_K_by_Cahill's_model_in_W/(m_K)": null, "lattice_thermal_conductivity_at_300_K_by_Slack's_formula_in_W/(m_K)": null}, "notes_on_the_results": {"notes": ["Sound, from the elastic constants by the DFT code's RPBE: not settled, since a strained cell's calculation failed."]}, "run_times": {"this_calculation": ["RPBE relaxation in a fixed cell for the elastic constants (12 atoms, 10×10×10 k-mesh, spin-polarised, 4 steps): 16 min on 16 vCPUs (AMD EPYC).", "RPBE relaxation in a fixed cell for the elastic constants, with its SCF unconverged, 4 runs (12 atoms, 10×10×10 k-mesh, spin-polarised, 2 steps): 18 to 61 min each on 16 vCPUs, summing to 2.5 h.", "Together these used 44 vCPU-hours."]}}